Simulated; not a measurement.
{"material": "amorphous SiO₂/largely crystalline HfO₂ with an oxide layer of 50% Mg and 50% Tm, at 3.6×10¹⁴ cations/cm²", "family": "thinner and thicker dipole layers between amorphous silica and largely crystalline hafnia", "design": {"dopant": "Mg", "codopant": "Tm", "share": 50, "cations": 4}, "added_cations_1e14_per_cm2": {"Mg": 1.81, "Tm": 1.81}, "method": "Learned potentials made this structure. NEP89 quenched the two films, and PET-MAD relaxed them, and then, with every mass set to 25 u, melted the middle of the stack at 5000 K, held it at 3200 K for 4.5 ps, cooled it to 1400 K in 9 ps and then to 100 K, and relaxed it. r²SCAN in our DFT code at 500 eV (PAW, Γ point, dipole correction) then relaxed it for up to 12 steps, towards 0.12 eV/Å. Atoms tagged 0 stayed where the potentials put them, and those tagged 2 moved as one body. The undoped stacks' and crystalline oxides' values were calculated beforehand in our DFT code, with the same PAW files. A threshold shift is the vacuum step of a blank, which is the same stack with a layer of HfO₂, less this stack's. The learned potential is poor for open 4f shells, so it melted Lu in place of Tm, and only the DFT relaxation tells the two apart. There Tm is trivalent, with its 4f electrons held in the core, so their levels are left out of the gap. The blank's layer has as many cations as this one. What HSE06 adds to the blank is taken from a blank with eight. No cell was tested for whether bonds still join the silica to the hafnia.", "check_against_measurements": "At this dose the method failed its check. With La, Al and Y, mean shifts from the blank were 0.165 V off, where predicting no shift gives 0.166, though the three came out in the measured order. From the stack with no layer, which wasn't the check's zero, they were 0.05 V off. The measured values were interpolated or scaled from other doses, and the other elements and quantities are unchecked at this one. Measured with Mg alone, in other stacks: −0.2 V (Ritzenthaler et al., ICICDT 2015) and −0.5 V (Sato et al., VLSI Symposium 2008), both at unknown doses. No measured shift was compared for Tm.", "limits": "There is no silicon channel, gate metal or fixed charge, and the layer was put at the interface by hand. The potentials have no explicit long-range electrostatics. PET-MAD's energies favour large dipoles more than r²SCAN's do, so it probably exaggerates differences between layers. The slab's free faces can set its gap. The melt's height is fixed by an assumed volume for each oxide, which the added thickness mostly repeats.", "note": "This is one small glass. Its step scatters from glass to glass by 0.6 to 1.2 V, depending on the layer, so only the mean of many is a prediction. A state's shares are as our DFT code divides it among the atoms, and another division would give other shares.", "caution": "Some of these results are doubtful; see the notes after them.", "zero_of_the_shifts": "The blank only adds HfO₂ to HfO₂, which should shift nothing, yet its vacuum step lies 0.21 ± 0.05 V from that of the stack with no layer, for an unknown cause. So the zero of these shifts is unsure by about that much, and those from the blank were mostly more negative than the measured ones.", "threshold_shift_of_all_cells_V": {"mean": -0.26, "standard_error": 0.084, "cells": 127, "mean_from_the_stack_with_no_layer": -0.047}, "r2SCAN": {"vacuum_step_hafnia_less_silica_eV": -0.318, "slab_gap_eV": 4.001, "highest_filled_state_shares": {"O": 0.95, "Si": 0.0, "Hf": 0.05, "Mg": 0.0, "Tm": 0.0}, "lowest_empty_state_shares": {"O": 0.4, "Si": 0.0, "Hf": 0.59, "Mg": 0.0, "Tm": 0.0}, "threshold_shift_V": -1.564, "largest_force_left_eV_per_angstrom": 0.338, "dopants": {"Mg": {"effective_coordination_number": 3.47, "oxygen_bond_angstrom": 1.972, "share_of_its_oxygens_on_Si": 0.8, "share_of_its_oxygens_on_Hf": 0.2}, "Tm": {"effective_coordination_number": 5.01, "oxygen_bond_angstrom": 2.183, "share_of_its_oxygens_on_Si": 0.7, "share_of_its_oxygens_on_Hf": 0.5}}, "Si_O_Si_bridges": 40, "oxygens_on_one_Si": 16, "O_O_bonds": 0}, "structure_from_the_learned_potentials": {"cell_angstrom": [10.5, 10.5, 28.0], "elements": "O O Si O O O O Si O O O Si O O O Si O Si Si O O O O O O O Si O Si Si O O O Si O O Si O Si O Si O O O O Si O O Si O Si O O O O Si O O Si O O Si Si O O Si Si O Si Si O O O Hf O Hf O Hf Hf Hf Hf Hf O O O O O Hf O O O O O O O Hf O Hf O Hf O Hf O O Hf O Hf O Hf O O O Hf O O O O Hf O O O O O Hf O Hf Hf O O O Hf O Hf O O O O Hf O Hf O O O O Mg Mg O Tm O O Tm O O", "tags": "011101100111100111110100110110010101000001100110000011000111101100001101111222121222221211121211222122211122121111222122121211211211111122222121111111111", "positions_angstrom": [[8.967, 6.445, 8.454], [5.648, 8.971, 13.862], [0.884, 6.483, 15.616], [4.96, 6.583, 10.124], [9.405, 0.626, 8.34], [10.122, 6.715, 12.309], [9.304, 4.882, 10.602], [9.169, 3.607, 6.585], [5.308, 5.463, 5.626], [4.98, 4.623, 12.01], [6.683, 2.016, 15.799], [8.65, 3.959, 13.716], [4.642, 7.296, 12.442], [7.286, 8.563, 8.218], [1.901, 3.538, 7.867], [2.167, 9.895, 11.474], [9.662, 1.092, 10.785], [2.043, 4.361, 9.273], [8.742, 0.222, 9.809], [2.767, 9.561, 9.974], [4.008, 9.13, 7.707], [3.662, 4.593, 9.284], [6.119, 5.39, 8.059], [0.86, 5.498, 9.127], [5.436, 9.766, 11.31], [6.954, 0.555, 13.655], [3.455, 10.267, 8.702], [8.162, 5.299, 12.904], [4.75, 8.894, 12.523], [6.698, 5.622, 6.507], [3.082, 10.198, 5.545], [0.922, 8.931, 11.73], [2.336, 0.606, 7.878], [7.181, 9.498, 13.983], [7.866, 4.524, 6.16], [1.705, 0.924, 11.442], [9.377, 0.523, 6.713], [7.292, 7.122, 6.151], [1.704, 3.716, 6.264], [3.676, 7.601, 5.411], [1.979, 0.696, 6.283], [3.271, 9.575, 12.656], [1.226, 5.352, 14.547], [3.804, 6.419, 7.591], [4.608, 0.813, 9.225], [4.455, 3.118, 12.46], [7.17, 0.632, 9.994], [8.884, 2.026, 6.261], [8.414, 7.812, 9.128], [9.402, 3.874, 8.17], [4.685, 5.792, 8.782], [0.396, 0.261, 6.136], [1.424, 3.406, 10.403], [2.888, 3.222, 12.732], [2.661, 4.949, 5.701], [9.754, 5.168, 9.075], [0.123, 4.007, 5.903], [2.015, 7.064, 16.728], [6.534, 1.995, 14.204], [2.674, 5.887, 11.468], [7.976, 7.094, 10.621], [7.172, 8.71, 6.584], [8.798, 6.082, 11.616], [5.154, 1.987, 11.438], [8.358, 9.813, 6.215], [4.127, 9.036, 6.09], [3.829, 6.07, 6.008], [2.122, 2.226, 5.708], [4.262, 6.028, 11.526], [5.612, 0.702, 10.542], [5.762, 9.239, 5.918], [9.154, 9.124, 9.755], [1.839, 2.142, 15.768], [1.17, 0.362, 15.545], [7.761, 9.103, 15.418], [3.879, 9.476, 21.054], [0.378, 5.595, 22.534], [2.126, 1.64, 22.158], [3.893, 8.449, 17.329], [7.374, 4.232, 21.064], [5.614, 5.797, 18.405], [2.127, 6.892, 22.162], [9.117, 5.643, 20.582], [7.379, 8.04, 22.589], [9.115, 0.392, 20.571], [0.377, 8.038, 22.585], [4.049, 9.559, 18.947], [0.377, 4.229, 21.06], [7.499, 9.779, 18.724], [5.492, 9.727, 16.912], [7.594, 4.524, 18.701], [5.63, 8.362, 20.773], [2.181, 4.402, 16.959], [2.126, 5.642, 20.579], [10.322, 5.748, 16.655], [0.464, 8.637, 17.498], [7.374, 2.787, 22.587], [7.376, 9.478, 21.054], [9.123, 3.116, 20.77], [9.27, 6.114, 18.549], [9.126, 8.362, 20.77], [0.376, 9.477, 21.056], [7.371, 0.345, 22.528], [5.518, 7.198, 16.839], [7.156, 8.428, 17.174], [10.106, 10.479, 16.692], [9.122, 1.642, 22.156], [5.625, 3.116, 20.773], [3.855, 3.364, 17.026], [5.628, 5.644, 20.581], [4.143, 1.702, 17.89], [7.289, 6.945, 18.651], [10.194, 8.555, 13.181], [2.254, 9.566, 16.606], [3.878, 0.342, 22.527], [2.128, 3.113, 20.768], [0.377, 2.786, 22.58], [9.112, 0.706, 18.434], [5.624, 0.393, 20.569], [3.877, 8.037, 22.585], [7.551, 2.88, 13.315], [2.127, 8.363, 20.77], [9.141, 7.888, 17.364], [5.628, 6.891, 22.167], [7.232, 1.73, 18.399], [5.545, 0.496, 18.469], [5.625, 1.638, 22.157], [0.55, 7.173, 18.906], [5.634, 4.32, 16.918], [0.369, 0.345, 22.527], [7.594, 3.252, 17.077], [0.292, 4.608, 18.967], [2.017, 5.713, 18.503], [8.293, 8.972, 12.918], [0.254, 0.052, 13.833], [3.791, 6.891, 18.625], [7.374, 5.596, 22.544], [9.126, 6.893, 22.166], [3.874, 2.785, 22.587], [3.877, 4.229, 21.061], [2.124, 0.39, 20.574], [10.143, 3.332, 13.33], [3.877, 5.595, 22.536], [3.881, 4.37, 18.846], [0.046, 1.471, 12.494], [0.868, 1.64, 9.83], [9.494, 2.47, 17.42], [1.382, 4.613, 12.437], [8.641, 4.074, 15.364], [0.164, 9.884, 18.985], [0.336, 3.669, 16.05], [5.055, 2.612, 13.923], [0.345, 7.92, 15.046]]}, "structure_after_r2SCAN": {"cell_angstrom": [10.5, 10.5, 28.0], "elements": "O O Si O O O O Si O O O Si O O O Si O Si Si O O O O O O O Si O Si Si O O O Si O O Si O Si O Si O O O O Si O O Si O Si O O O O Si O O Si O O Si Si O O Si Si O Si Si O O O Hf O Hf O Hf Hf Hf Hf Hf O O O O O Hf O O O O O O O Hf O Hf O Hf O Hf O O Hf O Hf O Hf O O O Hf O O O O Hf O O O O O Hf O Hf Hf O O O Hf O Hf O O O O Hf O Hf O O O O Mg Mg O Tm O O Tm O O", "tags": "011101100111100111110100110110010101000001100110000011000111101100001101111222121222221211121211222122211122121111222122121211211211111122222121111111111", "positions_angstrom": [[8.967, 6.445, 8.454], [5.77, 9.09, 13.835], [1.307, 6.681, 15.381], [5.009, 6.639, 10.079], [9.405, 0.626, 8.34], [10.024, 6.844, 12.304], [9.291, 4.925, 10.593], [9.169, 3.607, 6.585], [5.308, 5.463, 5.626], [5.111, 4.767, 12.005], [6.717, 2.561, 15.945], [8.874, 4.037, 13.622], [4.643, 7.43, 12.42], [7.286, 8.563, 8.218], [1.901, 3.538, 7.867], [2.169, 9.915, 11.466], [9.674, 1.13, 10.729], [2.059, 4.376, 9.258], [8.759, 0.209, 9.805], [2.812, 9.545, 9.992], [4.008, 9.13, 7.707], [3.685, 4.583, 9.27], [6.119, 5.39, 8.059], [0.86, 5.498, 9.127], [5.434, 9.895, 11.348], [7.035, 0.668, 14.125], [3.455, 10.267, 8.702], [8.156, 5.313, 12.874], [4.775, 9.018, 12.55], [6.698, 5.622, 6.507], [3.082, 10.198, 5.545], [0.949, 8.937, 11.742], [2.336, 0.606, 7.878], [7.331, 9.616, 13.836], [7.866, 4.524, 6.16], [1.72, 0.943, 11.378], [9.377, 0.523, 6.713], [7.292, 7.122, 6.151], [1.704, 3.716, 6.264], [3.676, 7.601, 5.411], [1.979, 0.696, 6.283], [3.274, 9.695, 12.72], [1.595, 5.455, 14.386], [3.804, 6.419, 7.591], [4.608, 0.813, 9.225], [4.641, 3.229, 12.4], [7.186, 0.623, 9.929], [8.884, 2.026, 6.261], [8.414, 7.812, 9.128], [9.402, 3.874, 8.17], [4.685, 5.792, 8.782], [0.396, 0.261, 6.136], [1.454, 3.412, 10.38], [3.074, 3.243, 12.582], [2.661, 4.949, 5.701], [9.754, 5.168, 9.075], [0.123, 4.007, 5.903], [2.515, 7.17, 16.411], [6.674, 2.196, 14.354], [2.764, 5.957, 11.356], [7.922, 7.113, 10.597], [7.172, 8.71, 6.584], [8.769, 6.124, 11.595], [5.346, 2.111, 11.378], [8.358, 9.813, 6.215], [4.127, 9.036, 6.09], [3.829, 6.07, 6.008], [2.122, 2.226, 5.708], [4.339, 6.137, 11.5], [5.658, 0.771, 10.501], [5.762, 9.239, 5.918], [9.191, 9.112, 9.724], [1.943, 2.158, 15.119], [1.608, 0.341, 15.031], [8.321, 8.912, 14.942], [4.728, 9.852, 20.838], [1.227, 5.971, 22.317], [2.975, 2.016, 21.941], [4.714, 8.93, 17.018], [8.224, 4.608, 20.848], [6.305, 6.319, 18.235], [2.977, 7.268, 21.946], [9.966, 6.018, 20.366], [8.228, 8.416, 22.372], [9.964, 0.768, 20.354], [1.226, 8.414, 22.368], [4.886, 9.93, 18.691], [1.226, 4.605, 20.843], [8.329, 10.116, 18.51], [6.367, 10.153, 16.666], [8.504, 4.846, 18.569], [6.479, 8.738, 20.557], [3.059, 4.469, 16.697], [2.975, 6.017, 20.362], [10.783, 5.932, 16.458], [1.294, 8.908, 17.342], [8.224, 3.163, 22.37], [8.226, 9.854, 20.838], [9.973, 3.492, 20.554], [10.039, 6.442, 18.344], [9.975, 8.738, 20.554], [1.225, 9.853, 20.839], [8.22, 0.721, 22.312], [6.306, 7.645, 16.644], [7.992, 8.754, 16.963], [10.749, 10.636, 16.479], [9.972, 2.017, 21.94], [6.474, 3.491, 20.556], [4.887, 3.708, 16.885], [6.477, 6.02, 20.364], [4.896, 2.134, 17.925], [8.068, 7.308, 18.432], [10.1, 8.694, 13.133], [2.946, 9.773, 16.256], [4.728, 0.718, 22.311], [2.978, 3.488, 20.551], [1.226, 3.161, 22.363], [9.94, 0.982, 18.238], [6.473, 0.768, 20.352], [4.726, 8.413, 22.368], [7.777, 2.886, 13.426], [2.976, 8.738, 20.554], [9.946, 8.213, 17.182], [6.478, 7.267, 21.95], [8.02, 2.058, 18.252], [6.347, 0.889, 18.259], [6.474, 2.014, 21.941], [1.357, 7.44, 18.695], [6.531, 4.882, 16.842], [1.218, 0.721, 22.31], [8.294, 3.614, 17.019], [1.151, 4.885, 18.71], [2.823, 5.953, 18.221], [8.26, 9.362, 12.539], [0.201, 0.137, 13.669], [4.46, 7.332, 18.254], [8.223, 5.971, 22.328], [9.975, 7.268, 21.95], [4.723, 3.16, 22.37], [4.726, 4.605, 20.844], [2.973, 0.766, 20.358], [10.251, 3.462, 12.97], [4.726, 5.97, 22.32], [4.712, 4.823, 18.645], [0.042, 1.575, 12.394], [0.871, 1.662, 9.77], [10.206, 2.733, 17.277], [1.549, 4.618, 12.359], [9.166, 4.176, 15.224], [1.046, 10.233, 18.774], [1.058, 3.842, 16.011], [5.226, 2.776, 13.9], [0.794, 8.1, 14.766]]}, "notes_on_the_results": {"known_limit": "Where our DFT code holds a lanthanide's 4f shell in the core, it uses pslibrary's PAW files with an added f projector. That projector was set by agreement with VASP, so a repeat in VASP isn't wholly independent. "}, "run_times": ["melt and quench of 2 cells with the learned potential PET-MAD, 64 runs (153 atoms): 1,889 to 3,567 s each on 4 vCPUs (AMD EPYC, Intel Xeon).", "r²SCAN relaxation in our DFT code, 128 runs (153 atoms): 100 to 646 s each on 16 vCPUs (AMD EPYC, Intel Xeon).", "HSE06 single point in our DFT code, 4 runs (153 atoms): 414 to 759 s each on 16 vCPUs (AMD EPYC)."]}